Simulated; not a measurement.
{"material": "Pnnm NiSb₂(010) on Pm-3m TbHg(110)", "family": "joints between two conductors", "design": {"substrate": "TbHg", "film": "NiSb2", "fit": 1}, "method": "One abrupt interface between two stoichiometric slabs in vacuum, at 0 K, with the film strained to the substrate. Indices are on the axes of each space group's standard setting. Each crystal was relaxed beforehand in r²SCAN+rVV10 in VASP. The learned potential PET-MAD ranked its faces and endings, and with D3 chose the arrangement, and but for magnetic metals and some other magnets set the film's thinning and inner displacements and each slab's far face, which DFT holds as they are. r²SCAN+rVV10 in our DFT code (PAW, 480 eV, dipole correction) relaxed up to 6 Å on each side of the interface, and the same atoms of each slab alone, for up to three pairs of endings. The values are those of the pair with the highest work of separation less the cost of its two cuts, which is the potential's less what the bare slabs gain in DFT.", "check_against_measurements": {"summary": "The works were compared with published values for 30 pairs. The 6 pairs of solid elements, whose values rest on estimated surface energies, were 0.27 J/m² off (root mean square), but the 24 of a metal on a carbide, nitride or boride, mostly measured as liquid drops and then raised by 28% (the median by which the solid metals' calculated surface energies exceed their liquids' measured surface tensions), were 1.3 J/m² too high on average, and their differences hardly beat predicting none (1.15 against 1.26 J/m²). The work functions of 41 faces, nearly all of elements, were 0.31 eV off, and 0.11 eV too low on average. Works between other compounds, and the distance, are unchecked. About a fifth of the library was added after this comparison: most of its magnets, ordered alloys and semimetals, every crystal of over 24 atoms, and those with Pr, Nd or a noble gas.", "properties": {"work of separation": {"bar": "missed, with an error in a change of 1.18 J/m², against a bar of 0.45 and 1.44 for predicting no change", "least_change_taken_as_resolved": "1.45 J/m²"}, "contact potential": {"bar": "missed, with an error in a change of 0.41 eV, against a bar of 0.30 and 0.82 for predicting no change", "least_change_taken_as_resolved": "0.45 eV"}}}, "known_limit": "Where our DFT code holds a lanthanide's 4f shell in the core, it uses pslibrary's PAW files with an added f projector. That projector was set by agreement with VASP, so a repeat in VASP isn't wholly independent.", "warnings": ["The 4f electrons of Tb are held in the core, as for a trivalent atom, by pslibrary's PAW files with an added f projector that was set by agreement with VASP.", "Nothing tests how far the two crystals would react in time, or whether this interface could be grown. Other faces, endings or oxygen contents can give very different values."], "substrate": {"formula": "TbHg", "space_group": "Pm-3m", "lattice_lengths_A": [3.695, 3.695, 3.695], "face": "(110)", "cells_in_the_ending": 1, "outer_planes_before_relaxing": "TbHg, TbHg at 2.6 Å", "on_the_relaxed_bare_face": "each element's outermost atom lies at a depth of 0.0 Å for Tb and 0.1 Å for Hg", "bare_work_function_eV": 3.7}, "film": {"formula": "NiSb2", "space_group": "Pnnm", "lattice_lengths_A": [5.172, 6.294, 3.848], "face": "(010)", "cells_in_the_ending": 1, "outer_planes_before_relaxing": "Sb, Ni at 0.9 Å, Sb at 1.8 Å", "on_the_relaxed_bare_face": "each element's outermost atom lies at a depth of 0.0 Å for Sb and 1.2 Å for Ni", "note": "The lattice lengths are the unstrained crystal's, and the bare levels the strained film's.", "bare_work_function_eV": 4.89}, "fit": "2 cells of NiSb₂(010) on 2 of TbHg(110), with [10-1] along [1-11], in 38.6 Å² and 44 atoms; the film is strained by +1.0% and −4.0% in the plane and +1.1% along its normal", "values": {"work_of_separation_J_per_m2": 1.93, "shortest_distance_across_A": 2.98, "contact_potential_eV": 1.19}, "standard_errors": {}, "definitions": {"work_of_separation_J_per_m2": "The energy to part the interface into two relaxed slabs, with the film still strained.", "shortest_distance_across_A": "The shortest distance between an atom of the substrate and one of the film.", "contact_potential_eV": "The film's work function less the substrate's, on the bare faces that join."}, "search": ["the learned potential PET-MAD, with D3's dispersion, relaxed 32 placings, and has a work of separation of 2.04 J/m² for this one", "TbHg ends, before relaxing and in one cell of its face, in TbHg, TbHg at 2.6 Å", "NiSb₂ ends, before relaxing and in one cell of its face, in Sb, Ni at 0.9 Å, Sb at 1.8 Å", "the potential has no spin, and was given Y in place of Tb"], "other_endings": [], "bonding": "shortest distance across 2.98 Å (Sb–Hg, the film's atom first); contacts within 1.17 times their covalent radii and 0.7 Å of both atoms' shortest: Sb–Hg 10.4 per nm² at 2.98 Å, Sb–Tb 15.5 per nm² at 3.07–3.35 Å, Ni–Tb 10.4 per nm² at 3.25–3.27 Å", "structure": {"cell_A": [[3.695, 5.225, 0.0], [-3.695, 5.225, 0.0], [0.0, 0.0, 38.4]], "symbols": "Tb Hg Tb Hg Tb Hg Tb Hg Tb Hg Tb Hg Tb Hg Tb Hg Tb Hg Tb Hg Sb Ni Sb Sb Ni Sb Sb Ni Sb Sb Ni Sb Sb Ni Sb Sb Ni Sb Sb Ni Sb Sb Ni Sb", "substrate_atoms": 20, "positions_from_the_learned_potential_A": [[-0.0, 10.44, 7.34], [-1.85, 7.83, 7.31], [0.0, 2.6, 9.94], [-1.85, 5.22, 9.92], [0.0, 0.0, 12.55], [1.85, 2.61, 12.55], [-0.0, 2.63, 15.07], [-1.86, 5.26, 15.32], [-0.01, 10.43, 18.13], [1.85, 2.64, 17.42], [-0.0, 5.21, 7.34], [1.84, 7.83, 7.31], [0.0, 7.83, 9.94], [1.84, 5.22, 9.92], [0.0, 5.22, 12.55], [-1.85, 2.61, 12.55], [-0.0, 7.85, 15.07], [1.84, 5.26, 15.31], [-0.01, 5.21, 18.12], [-1.85, 2.63, 17.42], [-1.85, 4.95, 31.09], [-0.01, 8.93, 29.91], [1.84, 7.31, 29.38], [-0.01, 10.1, 27.78], [1.84, 6.36, 26.92], [-0.01, 7.85, 26.02], [-1.85, 5.23, 24.66], [-0.01, 8.96, 23.73], [1.84, 7.44, 22.86], [-0.0, 10.1, 21.47], [1.85, 6.29, 20.58], [-0.0, 7.79, 19.75], [1.84, 4.95, 31.09], [-0.01, 3.71, 29.91], [-1.85, 7.31, 29.38], [-0.01, 4.88, 27.78], [-1.85, 6.36, 26.92], [-0.01, 2.63, 26.02], [1.84, 5.23, 24.66], [-0.01, 3.73, 23.74], [-1.85, 7.44, 22.86], [-0.0, 4.87, 21.47], [-1.85, 6.29, 20.58], [0.0, 2.57, 19.75]], "relaxed_positions_A": [[-0.0, 10.44, 7.34], [-1.85, 7.83, 7.31], [0.0, 2.6, 9.94], [-1.85, 5.22, 9.92], [0.0, 0.0, 12.55], [1.85, 2.61, 12.55], [-0.0, 2.64, 15.04], [-1.86, 5.26, 15.33], [-0.01, 10.41, 18.12], [1.84, 2.61, 17.41], [-0.0, 5.21, 7.34], [1.84, 7.83, 7.31], [0.0, 7.83, 9.94], [1.84, 5.22, 9.92], [0.0, 5.22, 12.55], [-1.85, 2.61, 12.55], [-0.0, 7.86, 15.04], [1.84, 5.26, 15.32], [-0.01, 5.19, 18.11], [-1.85, 2.61, 17.41], [-1.85, 4.92, 31.07], [-0.01, 8.9, 29.89], [1.84, 7.27, 29.36], [-0.0, 10.07, 27.76], [1.84, 6.33, 26.9], [-0.0, 7.82, 26.0], [-1.85, 5.21, 24.63], [-0.0, 8.94, 23.72], [1.84, 7.44, 22.83], [-0.0, 10.11, 21.45], [1.85, 6.3, 20.56], [-0.0, 7.79, 19.74], [1.84, 4.92, 31.07], [-0.01, 3.68, 29.89], [-1.85, 7.27, 29.36], [-0.0, 4.84, 27.76], [-1.85, 6.33, 26.9], [-0.0, 2.6, 26.0], [1.84, 5.21, 24.63], [-0.0, 3.71, 23.72], [-1.85, 7.44, 22.83], [-0.0, 4.89, 21.45], [-1.85, 6.3, 20.56], [-0.0, 2.56, 19.74]], "largest_force_eV_per_A": 0.03}, "run_times": ["structure search with the learned potential PET-MAD and D3 (44 atoms): 110 s on 16 vCPUs (AMD EPYC).", "r²SCAN+rVV10 relaxation of a slab in our DFT code, 3 runs (20 to 44 atoms): 47 to 87 s each on 16 vCPUs (AMD EPYC).", "r²SCAN+rVV10 single point of a slab in our DFT code, 3 runs (20 to 44 atoms): 20 to 126 s each on 16 vCPUs (AMD EPYC)."]}